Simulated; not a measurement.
{"formula": "Ag15InGa4", "space_group": "P4/mmm", "property": "orbital make-up of the electronic states", "method": {"name": "r²SCAN, with Löwdin's projections of the states", "program": "our DFT code", "known_error": "In our tests on 61 crystals, our DFT code and VASP agreed within 0.05 eV on a centre and 1 point on a share nine times in ten, but another choice of orbitals often changes a share by 10 to 60% of itself, and typically moves a centre by 0.1 eV, or by 0.3 for an early metal's d and 0.7 for a metal's p."}, "notes": ["Our DFT code projects the states on free atoms' orbitals, made orthogonal by Löwdin's method, and our own script averages over energy, so counts and shares are approximate.", "A shell's centre is the mean energy of the middle 80% of its filled states, over all its element's atoms, and its marks are the means around their 10% and 90% points. Its count includes its share of the bonds, so a formally empty shell has one too.", "Energies are from the Fermi level, and states are counted down to −12 eV, or −17 for In 5s, In 5p, Ga 4s and Ga 4p. A shell may have gaps between its marks, so its centre is a mean and needn't be a level. Weight in a distant band can pull a mark far out, and the centre too.", "Densities of states are of both spins, and are converged to about 5%, except beside narrow peaks and in dips. Those at the Fermi level are averaged over about 0.1 eV, so beside a steep edge they take in its tail.", "The rest of the states lies in shells that aren't named, such as most elements' outer s, or in no orbital, as between the atoms. Most metals' empty p shells aren't projected on, so their neighbours' counts and shares take in part of that weight.", "These states are calculated without spin–orbit coupling, which would split In 5p."], "values": {"filled_shells": {"Ag 4d": {"electrons_per_atom": 9.8, "centre_eV": -5.1, "lower_mark_eV": -6.3, "upper_mark_eV": -3.8}, "In 5s": {"electrons_per_atom": 1.4, "centre_eV": -6.03, "lower_mark_eV": -8.4, "upper_mark_eV": -1.4}, "In 5p": {"electrons_per_atom": 2.5, "centre_eV": -3.43, "lower_mark_eV": -6.6, "upper_mark_eV": -0.5}, "Ga 4s": {"electrons_per_atom": 1.5, "centre_eV": -6.36, "lower_mark_eV": -8.7, "upper_mark_eV": -1.5}, "Ga 4p": {"electrons_per_atom": 2.5, "centre_eV": -3.35, "lower_mark_eV": -6.5, "upper_mark_eV": -0.4}}, "states_at_the_fermi_level_per_eV_per_atom": 0.29, "mean_states_per_eV_per_atom_in_ranges_from_the_fermi_level": {"−1.5 to 0 eV": 0.31, "−0.3 to 0 eV": 0.3, "0 to 0.3 eV": 0.3, "0 to 1.5 eV": 0.28}, "shares_at_the_fermi_level_percent": {"Ga 4p": 42, "Ag 4d": 13, "In 5p": 9, "Ga 4s": 8, "In 5s": 2, "the rest": 26}, "states_at_the_fermi_level_per_eV_per_atom_of_its_element": {"Ag 4d": 0.052, "In 5s": 0.11, "In 5p": 0.52, "Ga 4s": 0.11, "Ga 4p": 0.6}}, "structure": {"cell": {"a": 4.096, "c": 20.533}, "sites": [["Ag", "1a", 0, 0, 0], ["Ag", "2e", 0, 0.5, 0.5], ["Ag", "2g", 0, 0, 0.2042], ["Ag", "2g", 0, 0, 0.4013], ["Ag", "4i", 0, 0.5, 0.1054], ["Ag", "4i", 0, 0.5, 0.3027], ["In", "1c", 0.5, 0.5, 0], ["Ga", "2h", 0.5, 0.5, 0.2038], ["Ga", "2h", 0.5, 0.5, 0.4015]], "relaxed_in": "r²SCAN", "starting_structure": "a calculated one from the Alexandria database"}, "ground_state": {"method": "r²SCAN", "program": "our DFT code", "energy_above_hull_meV_per_atom": 36, "magnetic_order": "none"}, "notes_on_the_results": {"notes": ["Within 1.5 eV of the Fermi level the density of states, per eV and atom and averaged over about 0.1 eV, is highest (0.33) at −0.70 eV. Within 1.5 eV of the Fermi level it is lowest (0.25) at +1.15 eV."]}, "run_times": {"this_property": ["Our DFT code, r²SCAN single point with density of states (20 atoms, 243 k-points, 1,024-point k-mesh for the density of states): 85 s on 16 vCPUs (Intel Xeon)."]}}